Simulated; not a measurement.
{"formula": "Mg2SiS4", "space_group": "I-42m", "property": "Bader charges", "method": {"name": "r²SCAN, with Bader's analysis of the density", "program": "our DFT code", "known_error": "In our tests on over 100 crystals, our DFT code's and VASP's mean charges of an element differed by 0.01 e in the median, and by about 0.3 e at most, in perchlorates, where our DFT code's match a calculation with all the electrons."}, "notes": ["A Bader charge is not an oxidation state: in a salt it's usually smaller, and in an alloy it also counts how the atoms share the space.", "Our own script averages the atoms' charges, and gives any maximum of the density on a bond between two like atoms of a non-metal or metalloid to those atoms.", "The remaining notes are on the crystal's structure and ground state.", "The gap in r²SCAN is typically 20 to 30% too narrow, by our tests."], "caution": "The crystal's structure or ground state is in some doubt; see the notes after the results.", "structure": {"cell": {"a": 5.913, "c": 9.379}, "sites": [["Mg", "4d", 0, 0.5, 0.25], ["Si", "2a", 0, 0, 0], ["S", "8i", 0.2193, 0.2193, 0.115]], "relaxed_in": "r²SCAN", "starting_structure": "a calculated one from the Alexandria database"}, "values": {"mean_charges_e": {"Mg": 1.68, "Si": 2.72, "S": -1.52}, "mean_basin_volumes_Å3": {"Mg": 6.5, "Si": 5.7, "S": 36.3}}, "ground_state": {"method": "r²SCAN", "program": "our DFT code", "energy_above_hull_meV_per_atom": 53, "magnetic_order": "none"}, "notes_on_the_results": {"notes": ["The remaining notes are on the crystal's structure and ground state.", "The crystal lies 53 meV per atom above another structure of this formula, one from the Materials Project in space group Pnma."]}, "run_times": {"this_property": ["Our DFT code, r²SCAN single point with Bader charges (7 atoms, 245 k-points): 10 s on 4 vCPUs (AMD EPYC)."]}}